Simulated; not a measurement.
{"formula": "Ag2Au2Zn", "space_group": "C2/c", "property": "orbital make-up of the electronic states", "method": {"name": "r²SCAN, with Löwdin's projections of the states", "program": "our DFT code", "known_error": "In our tests on 61 crystals, our DFT code and VASP agreed within 0.05 eV on a centre and 1 point on a share nine times in ten, but another choice of orbitals often changes a share by 10 to 60% of itself, and typically moves a centre by 0.1 eV, or by 0.3 for an early metal's d and 0.7 for a metal's p."}, "notes": ["Our DFT code projects the states on free atoms' orbitals, made orthogonal by Löwdin's method, and our own script averages over energy, so counts and shares are approximate.", "A shell's centre is the mean energy of the middle 80% of its filled states, over all its element's atoms, and its marks are the means around their 10% and 90% points. Its count includes its share of the bonds, so a formally empty shell has one too.", "In our tests against measurement (in arXiv:1505.05245 and arXiv:2007.11150), r²SCAN put the d states of Zn and Cd 1.6 to 3.2 eV too high.", "Energies are from the Fermi level, and states are counted down to −12 eV, or −17 for Zn 3d. A shell may have gaps between its marks, so its centre is a mean and needn't be a level. Weight in a distant band can pull a mark far out, and the centre too.", "Densities of states are of both spins, and are converged to about 5%, except beside narrow peaks and in dips. Those at the Fermi level are averaged over about 0.1 eV, so beside a steep edge they take in its tail.", "These states are calculated without spin–orbit coupling, which would split Au 5d."], "caution": "Some of these results are doubtful; see the notes after them.", "structure": {"cell": {"a": 9.767, "b": 5.066, "c": 7.372, "beta": 113.44}, "sites": [["Ag", "8f", 0.0992, 0.1563, 0.4503], ["Au", "8f", 0.1938, 0.3462, 0.1434], ["Zn", "4e", 0, 0.6513, 0.25]], "relaxed_in": "r²SCAN", "starting_structure": "a calculated one from the Alexandria database"}, "values": {"filled_shells": {"Ag 4d": {"electrons_per_atom": 9.9, "centre_eV": -4.86, "lower_mark_eV": -6.4, "upper_mark_eV": -3.2}, "Au 5d": {"electrons_per_atom": 9.8, "centre_eV": -4.56, "lower_mark_eV": -6.4, "upper_mark_eV": -2.9}, "Zn 3d": {"electrons_per_atom": 10.0, "centre_eV": -7.68, "lower_mark_eV": -7.8, "upper_mark_eV": -6.9}}, "states_at_the_fermi_level_per_eV_per_atom": 0.27, "mean_states_per_eV_per_atom_in_ranges_from_the_fermi_level": {"−1.5 to 0 eV": 0.27, "−0.3 to 0 eV": 0.27, "0 to 0.3 eV": 0.26, "0 to 1.5 eV": 0.26}, "shares_at_the_fermi_level_percent": {"Au 5d": 10, "Ag 4d": 6, "the rest": 83}, "states_at_the_fermi_level_per_eV_per_atom_of_its_element": {"Ag 4d": 0.043, "Au 5d": 0.067, "Zn 3d": 0.005}}, "ground_state": {"method": "r²SCAN", "program": "our DFT code", "energy_above_hull_meV_per_atom": 34, "magnetic_order": "none"}, "notes_on_the_results": {"notes": ["Within 1.5 eV of the Fermi level the density of states, per eV and atom and averaged over about 0.1 eV, is highest (0.28) at −0.40 eV. Within 1.5 eV of the Fermi level it is lowest (0.23) at +0.40 eV.", "The rest of the states lies in shells that aren't named, such as most elements' outer s, or in no orbital, as between the atoms. At the Fermi level it is so large that the named shells are a poor description. Most metals' empty p shells aren't projected on, so their neighbours' counts and shares take in part of that weight."]}, "run_times": {"this_property": ["Our DFT code, r²SCAN single point with density of states (10 atoms, 384 k-points, 2,250-point k-mesh for the density of states): 48 s on 16 vCPUs (AMD EPYC)."]}}